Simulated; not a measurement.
{"formula": "PbSe", "space_group": "Fm-3m", "property": "a dopant's or impurity's charge states, levels and formation energy", "of": {"defect": "Rh on Pb's site"}, "series": ["Guests on Pb's site in PbSe (Fm-3m)", "Rh on Pb's site in different crystals"], "results": {"r²SCAN+rVV10": {"method": {"name": "r²SCAN+rVV10 supercell at one k-point, searched from several starting structures in PBEsol, corrected for its size, and set against HSE06's band edges, with the energies of the states that are stable or nearly so from a larger supercell of 128 atoms at four k-points", "program": "VASP 6.6.1 for the supercells and the alignment of the band edges, and our DFT code for the host's permittivities, gap in HSE06 and competing phases, with our own scripts for the search, the relaxations and the size correction", "known_error": "As it's run here, against 33 measured levels of 4d and 5d metals on a site (21 in Si or Ge), this method was 0.18 eV off on average, or 14% of the gap (35% at worst), and mostly too high, where guessing mid-gap is 26% off. Any that it didn't find in the gap (5) count as at its edge. That passed our mark. For impurities of all sorts it missed our pass mark in Ge, since it lacked over a fifth of the levels and it often mistook the change from one guest to another: 29 levels were 24% of the gap off on average, and mostly too high. The tests of the method as it's run here weren't blind: the calculation, and our rules for which values count, were refined after results on those cases had been seen, though nothing was fitted to them. Formation energies were checked only for 8 interstitial 3d metals in Si, and were 0.43 eV (16%) from measured ones on average, and mostly too low.", "formation_energies": "They are VASP's, all raised by 0.02 eV, which is our DFT code's difference from it on single points at a charge of +1, each with its own elements. That is because VASP's PAW files here are lighter."}, "values": {"host_band_gap_in_HSE06_eV": 0.72, "stable_charges": [1, -1, -3], "further_charges_may_be_stable": true, "transition_levels": [{"charges": "+1/-1", "above_valence_band_eV": null, "below_conduction_band_eV": null}, {"charges": "-1/-3", "above_valence_band_eV": null, "below_conduction_band_eV": null}], "formation_energy_with_fermi_level_at_valence_band_top_eV": {"+2": 1.55, "+1": 1.26, "-1": null, "-2": 3.28, "-3": 3.96}, "formation_energy_with_fermi_level_in_mid_gap_eV": 1.62, "growth_for_these_energies": {"favours_the_defect": "most", "chemical_potentials_from_elements_at_0_K_eV": {"Rh": -0.02, "Pb": -0.47}, "in_equilibrium_with": ["solid Rh₃Pb₂Se₂ from the Materials Project", "solid Rh₂Se₃ from the Materials Project"]}, "unpaired_electrons": {"+1": 0, "-1": 2, "-3": 0}}, "bader_charges": {"method": "Bader's partition of r²SCAN+rVV10's density in our DFT code, on VASP's structures and spins, in units of e. They are usually much smaller than formal charges.", "by_the_cell's_charge": {"+1": {"guest": 0.46, "atom_that_it_replaces": 0.96, "nearest_neighbours": [{"element": "Se", "count": 6, "mean_charge": -0.78, "in_the_perfect_crystal": -0.96}]}, "−1": {"guest": 0.33, "atom_that_it_replaces": 0.96, "nearest_neighbours": [{"element": "Se", "count": 6, "mean_charge": -0.88, "in_the_perfect_crystal": -0.96}]}, "−3": {"guest": -0.26, "atom_that_it_replaces": 0.96, "nearest_neighbours": [{"element": "Pb", "count": 3, "mean_charge": 0.82, "in_the_perfect_crystal": 0.96}, {"element": "Se", "count": 3, "mean_charge": -0.86, "in_the_perfect_crystal": -0.96}]}}}, "second_code": {"method": "Our DFT code repeated the stable states in r²SCAN+rVV10 as single points on VASP's structures and spins, with its own PAW files and its own energies of the elements. It then searched each for a lower electronic state, with the spin free and the atoms held. The structures, the band edges, any change in a larger supercell and any hydrogen-like estimate are taken from the first calculation, so those aren't checked.", "formation_energy_from_the_elements_in_mid_gap": {"VASP_eV": 2.06, "dft_eV": 2.08, "difference_as_percent": 0.9}, "search_by_charge": {"+1": "It found no state more than 0.05 eV lower.", "−1": "It found no state more than 0.05 eV lower.", "−3": "It found no state more than 0.05 eV lower."}}}, "HSE06": {"method": {"name": "HSE06 supercell at one k-point, with the atoms relaxed from where r²SCAN+rVV10 left them after a search in PBEsol, and also from where the other hybrid did, and corrected for its size, with r²SCAN+rVV10's changes of energy in a larger supercell of 128 atoms at four k-points", "program": "Our DFT code, after the semilocal runs in VASP 6.6.1, with our own scripts for the search, the relaxations and the size correction", "known_error": "As it's run here, against 33 measured levels of 4d and 5d metals on a site (21 in Si or Ge), this method was 0.12 eV off on average, or 10% of the gap (32% at worst), and mostly too high, where guessing mid-gap is 26% off. Any that it didn't find in the gap (6) count as at its edge. That passed our mark. For impurities of all sorts it missed our pass mark in Ge, since it lacked over a fifth of the levels and it often mistook the change from one guest to another: 30 levels were 24% of the gap off on average, and mostly too high. The tests of the method as it's run here weren't blind: the calculation, and our rules for which values count, were refined after results on those cases had been seen, though nothing was fitted to them."}, "values": {"host_band_gap_eV": 0.72, "stable_charges": null, "transition_levels": [{"charges": "+1/-1", "above_valence_band_eV": null, "below_conduction_band_eV": null}]}}, "DD-RSH-CAM": {"method": {"name": "DD-RSH-CAM supercell at one k-point, with the atoms relaxed from where r²SCAN+rVV10 left them after a search in PBEsol, and also from where the other hybrid did, and corrected for its size, with r²SCAN+rVV10's changes of energy in a larger supercell of 128 atoms at four k-points", "program": "Our DFT code, after the semilocal runs in VASP 6.6.1, with our own scripts for the search, the relaxations and the size correction", "known_error": "As it's run here, against 31 measured levels of 4d and 5d metals on a site (21 in Si or Ge), this method was 0.17 eV off on average, or 13% of the gap (32% at worst), and mostly too high, where guessing mid-gap is 25% off. Any that it didn't find in the gap (6) count as at its edge. That passed our mark. It gave no value for 2 more. For impurities of all sorts it missed our pass mark in Ge, since it lacked over a fifth of the levels and it often mistook the change from one guest to another: 30 levels were 23% of the gap off on average, and mostly too high. The tests of the method as it's run here weren't blind: the calculation, and our rules for which values count, were refined after results on those cases had been seen, though nothing was fitted to them."}, "values": {"host_band_gap_eV": 0.54, "stable_charges": null, "transition_levels": [{"charges": "+1/-1", "above_valence_band_eV": null, "below_conduction_band_eV": null}]}}}, "formation_energy_from_the_elements_in_mid_gap": {"about": "The guest comes from its element at 0 K, and any atom that it replaces returns to its own, so no compound limits their chemical potentials. The Fermi level is in the middle of HSE06's gap, and each method has its own lowest charge there. The elements have r²SCAN's structures and magnetic orders in each method, but for weak moments and moves worth under 0.05 eV, and any change that r²SCAN found in a larger supercell is added in each, except as the notes on HSE06 say. Unless it's noted otherwise, the r²SCAN and rev-vdW-DF2 values are VASP's, shifted by our DFT code's difference from it on single points in r²SCAN. The HSE06 value comes from the same code and supercells as its levels, with no dispersion forces. The rev-vdW-DF2 value comes from single points in VASP on r²SCAN's structures and spins, at each charge within 0.5 eV of the lowest in r²SCAN. HSE06's and rev-vdW-DF2's formation energies haven't been checked against measurements.", "r²SCAN+rVV10": {"program": "VASP, shifted towards our DFT code", "charge": 1, "energy_eV": 2.08}, "HSE06": {"no_value": "It isn't settled in this method."}, "rev-vdW-DF2": {"program": "VASP, shifted towards our DFT code", "charge": 1, "energy_eV": 1.91}, "agreement": {"on_the_sign": "they agree", "spread_eV": 0.17, "spread_as_percent_of_the_mean_size": 9}}, "explaining_quantities": {"about": "These are for the first supercell, and the charges that came out stable, except those whose energy is only an estimate. Each functional relaxes from the last one's structure, and stops once it's predicted to gain under 8 meV more (16 in r²SCAN, after its first step), so distances may be a few hundredths of an Å off its own minimum, or still the last one's. One k-point can split bonds that should be equal, by as much as 6% for a soft centre in a narrow gap, and so a splitting of that size doesn't show a real distortion. A guest's move off its site may be false too. Orbitals are Kohn–Sham ones at the supercell's one k-point, which misses the band edges, and count from that functional's own valence-band top with no correction for the cell's charge, so they aren't transition levels. The nearest atoms needn't all be bonded.", "host_band_edges_on_r²SCAN+rVV10's_structure_with_the_mean_potentials_aligned": {"r²SCAN+rVV10": {"valence_band_top_eV": 0.0, "conduction_band_bottom_eV": 0.57}, "HSE06": {"valence_band_top_eV": -0.12, "conduction_band_bottom_eV": 0.6}}, "host_static_permittivity_in_r²SCAN_principal_values": [215.4, 215.4, 215.4], "r²SCAN+rVV10": {"moments_and_shares": "within VASP's atomic spheres", "nearest_atoms_of_the_replaced_atom_Å": {"Se": [3.07, 3.07, 3.07, 3.07, 3.07, 3.07]}, "by_charge": {"+1": {"nearest_atoms_Å": {"Se": [2.54, 2.6, 2.6, 2.63, 2.64, 2.64]}, "guest_off_its_site_Å": 0.03, "largest_move_of_a_host_atom_Å": 0.54, "the_cell's_moment_μB": 0, "highest_filled_orbital": {"eV": -0.26, "percent_on_the_guest": 16}, "lowest_empty_orbital": {"eV": 0.58}}, "-1": {"is_settled": false, "nearest_atoms_Å": {"Se": [2.68, 2.68, 2.7, 2.71, 3.02, 3.12]}, "guest_off_its_site_Å": 0.12, "largest_move_of_a_host_atom_Å": 0.41, "the_cell's_moment_μB": 2, "moment_on_the_guest_μB": 1.37, "highest_filled_orbital": {"eV": 0.3, "percent_on_the_guest": 50}, "lowest_empty_orbital": {"eV": 0.95, "percent_on_the_guest": 1}}, "-3": {"nearest_atoms_Å": {"Se": [2.54, 2.53, 2.55], "Pb": [2.87, 2.87, 2.88]}, "guest_off_its_site_Å": 1.66, "largest_move_of_a_host_atom_Å": 0.28, "the_cell's_moment_μB": 0, "highest_filled_orbital": {"eV": 0.24, "percent_on_the_guest": 67}, "lowest_empty_orbital": {"eV": 0.95, "percent_on_the_guest": 12}}}}, "HSE06": {"moments_and_shares": "Hirshfeld's and Voronoi's, in our DFT code", "nearest_atoms_of_the_replaced_atom_Å": {"Se": [3.07, 3.07, 3.07, 3.07, 3.07, 3.07]}, "by_charge": {"+1": {"is_settled": false, "nearest_atoms_Å": {"Se": [2.51, 2.56, 2.57, 2.59, 2.6, 2.6]}, "guest_off_its_site_Å": 0.04, "largest_move_of_a_host_atom_Å": 0.59, "the_cell's_moment_μB": 0, "highest_filled_orbital": {"percent_on_the_guest": 4}, "lowest_empty_orbital": {"eV": 0.9, "percent_on_the_guest": 18}}, "-1": {"is_settled": false, "nearest_atoms_Å": {"Se": [2.73, 2.73, 2.75, 2.76, 3.05, 3.16]}, "guest_off_its_site_Å": 0.11, "largest_move_of_a_host_atom_Å": 0.37, "the_cell's_moment_μB": 2, "moment_on_the_guest_μB": 1.5, "highest_filled_orbital": {"eV": 0.0, "percent_on_the_guest": 28}, "lowest_empty_orbital": {"eV": 1.13, "percent_on_the_guest": 0}}}}, "DD-RSH-CAM": {"moments_and_shares": "Hirshfeld's and Voronoi's, in our DFT code", "nearest_atoms_of_the_replaced_atom_Å": {"Se": [3.07, 3.07, 3.07, 3.07, 3.07, 3.07]}, "by_charge": {"+1": {"is_settled": false, "nearest_atoms_Å": {"Se": [2.51, 2.57, 2.57, 2.6, 2.6, 2.6]}, "guest_off_its_site_Å": 0.04, "largest_move_of_a_host_atom_Å": 0.58, "the_cell's_moment_μB": 0, "highest_filled_orbital": {"eV": -0.41, "percent_on_the_guest": 3}, "lowest_empty_orbital": {"eV": 0.75, "percent_on_the_guest": 16}}, "-1": {"is_settled": false, "nearest_atoms_Å": {"Se": [2.82, 2.84, 2.88, 2.92, 2.94, 3.03]}, "guest_off_its_site_Å": 0.08, "largest_move_of_a_host_atom_Å": 0.23, "the_cell's_moment_μB": 2, "moment_on_the_guest_μB": 1.64, "highest_filled_orbital": {"eV": -0.33, "percent_on_the_guest": 11}, "lowest_empty_orbital": {"eV": 0.93, "percent_on_the_guest": 0}}}}}, "structure": {"host": {"relaxed_in": "r²SCAN+rVV10", "relaxed_by": "our DFT code", "cell": {"a": 6.141}, "sites": [["Pb", "4a", 0, 0, 0], ["Se", "4b", 0.5, 0.5, 0.5]], "starting_structure": "a measured one from the Crystallography Open Database"}, "defect_in_r²SCAN+rVV10": {"supercell_vectors_Å": [[9.211, 0.0, -9.211], [0.0, 9.211, -9.211], [9.211, 9.211, 0.0]], "the_16_nearest_atoms_from_the_guest_by_charge_Å": {"+1": [["Se", 0.0, 2.54, 0.0], ["Se", 0.03, 0.01, 2.6], ["Se", 2.6, 0.01, 0.02], ["Se", -2.63, 0.0, -0.03], ["Se", -0.04, 0.0, -2.64], ["Se", -0.01, -2.64, -0.01], ["Pb", -3.02, -3.02, 0.01], ["Pb", 0.01, -3.02, -3.03], ["Pb", -2.99, 3.08, 0.01], ["Pb", 0.01, 3.08, -2.99], ["Pb", -3.04, 0.02, -3.03], ["Pb", 0.04, -3.01, 3.08], ["Pb", 3.08, -3.01, 0.03], ["Pb", -3.02, 0.02, 3.08], ["Pb", 3.09, 0.02, -3.02], ["Pb", 0.04, 3.08, 3.03]], "-1, not settled": [["Se", -0.15, -2.67, -0.1], ["Se", -0.14, 2.67, -0.09], ["Se", 2.7, -0.01, -0.07], ["Se", -0.12, -0.01, 2.71], ["Se", -0.16, -0.02, -3.01], ["Se", -3.12, -0.01, -0.11], ["Pb", 2.98, 0.0, -3.01], ["Pb", 2.98, -3.03, 0.01], ["Pb", 2.99, 3.04, 0.01], ["Pb", -0.05, 3.04, -3.0], ["Pb", -0.05, -3.05, -2.99], ["Pb", -0.03, -3.03, 3.02], ["Pb", -3.04, 0.0, 3.02], ["Pb", -0.03, 3.03, 3.02], ["Pb", 3.01, 0.0, 3.05], ["Pb", -3.04, 3.04, -0.01]], "-3": [["Se", 2.09, 1.01, 1.03], ["Se", -1.02, 1.02, -2.08], ["Se", -1.05, -2.07, 1.05], ["Pb", -0.82, -1.95, -1.94], ["Pb", 1.94, -1.95, 0.82], ["Pb", 1.95, 0.8, -1.95], ["Se", 2.26, -2.25, -2.25], ["Se", -1.0, 4.1, 1.0], ["Se", -0.97, 0.99, 4.12], ["Se", -4.12, 0.98, 0.98], ["Pb", 2.02, 4.01, 0.92], ["Pb", -3.99, 0.93, -2.05], ["Pb", 2.06, 0.92, 3.99], ["Pb", -0.91, 4.02, -2.02], ["Pb", -4.03, -2.04, 0.96], ["Pb", -0.95, -2.04, 4.03]]}}}, "notes": {"on all the methods": ["Charges from +3 to −3 were calculated, in a supercell of 54 atoms whose images lie 13.0 Å apart. There, at one mean-value k-point, away from Γ, VASP relaxed 92 defect structures with PBEsol, and then, with r²SCAN+rVV10, the best at each charge that the defect held. A relaxation stops, often at its first step in the second functional, once it is predicted to gain under 4 meV more in the first or 8 meV in the second (16 after its first step), and that gain is counted. One that runs out of steps may have up to 50 meV left. The size correction (after Kumagai and Oba) uses a static permittivity of over 200. Of the structures in PBEsol, 56 began from random distortions, at charges of +2, +1, 0, −1, −2 and −3, and 17 of these came to no usable end. Where PBEsol left other forms near the best there, the lowest few were relaxed in r²SCAN+rVV10 too. Last, eight in PBEsol began from the best structure of a nearby charge. That stage found no clearly lower state that is counted. Since the first supercell's size can decide between close structures, six more of them, at charges of −1, −2 and −3, were relaxed in r²SCAN+rVV10 in a larger one too. No clearly lower state came of that.", "Only the nearest neighbours are listed, so longer bonds may be left out.", "Every value leaves out spin–orbit coupling, which in r²SCAN+rVV10 narrows the host's gap by 0.54 eV (95%).", "The host was relaxed with its symmetry kept. On a coarser k-mesh that both codes took, VASP's gap with the supercell's PAW files differs from our DFT code's in HSE06 by +0.020 eV (+2.7%), and in DD-RSH-CAM by +0.061 eV (+11.4%). The conduction-band bottom is set by our DFT code's gap, so depths below it from VASP's cells would change by as much against VASP's own.", "DD-RSH-CAM's share of exact exchange comes from the electronic permittivity in r²SCAN, and wasn't made self-consistent. Fitted to the screening in the random-phase approximation on r²SCAN's bands, its inverse range is 1.19 Å⁻¹.", "Spin–orbit coupling closes the host's gap in r²SCAN, or nearly does, and may invert its bands, so that gap's change may understate how far the edges move.", "The search can still miss a lower structure. In 91 settled defects of a random sample, twelve further random starting structures at each charge that they held lowered the least energy at some Fermi level by over 0.1 eV in 11, in r²SCAN's first supercell. The median of those falls was 0.4 eV (17% of the gap), and the largest 1.9 eV. Counting unstable charges too, 27 of 424 states fell by over 0.1 eV. This record's values include no such further random structures.", "To scale any error here, 0.1 eV is 14% of this crystal's gap in HSE06. The tests and other runs of ours that the methods' notes cite mostly used earlier builds of the programs."], "on r²SCAN+rVV10": ["Aligned by the mean electrostatic potential, HSE06's valence-band top lies 0.12 eV below r²SCAN+rVV10's, and its conduction-band bottom 0.03 eV above r²SCAN+rVV10's, whose gap is 0.57 eV with the supercell's settings. Unless it is said below, a deep level stays put while those edges move, so its depth changes by that edge's shift.", "With r²SCAN+rVV10, VASP also relaxed the states that are stable or nearly so in a larger supercell, of 128 atoms whose images lie 17.4 Å apart, and corrected them likewise. That changed their energies by +0.08 eV at +2, +0.02 eV at +1, +0.15 eV at 0, −0.03 eV at −1, +0.18 eV at −2 and +0.23 eV at −3. In that cell they and the perfect crystal were last relaxed with four k-points in place of one, which by itself changed their energies by up to 0.03 eV, except that a state with a trapped or a widely spread carrier kept one, and takes that change from a state without it. The results include those changes, while the structures are the first cell's. Any other charge takes the change of the nearest one that was repeated. Counting from the valence-band top, the first cell alone gave (+1/−2) at 0.62 eV; (−2/−3) at 0.63 eV. Not all of that is settled. A still larger cell might move (−1/−3) by up to as much again, either way. For the charge −1 the larger cell seems to have fallen into a lower form. Relaxed again in r²SCAN+rVV10 from HSE06's structure, the first cell reaches a like one, 0.15 eV below its earlier state. So at that charge r²SCAN+rVV10's structure, orbitals and any capture are that form's, as are any single points on it, while its energy is still the larger cell's.", "At a charge of −1 the electron has a wide orbital made of the band's own states, so that electron's energy is counted from the conduction-band bottom, and moves with it from r²SCAN to HSE06. It isn't clear whether one of its orbitals shifts with a band edge from r²SCAN to HSE06, which leaves its donor level, its acceptor level and its level (−1/−3) unsettled.", "At a charge of +1, it has 6 Se at 2.54 to 2.64 Å, where Pb had 6 Se at 3.07 Å. At a charge of −1, with two unpaired electrons and 83% of the atoms' spin on one Rh, it has 6 Se at 2.68 to 3.12 Å, where Pb had 6 Se at 3.07 Å. At a charge of −3, it has 3 Se at 2.54 Å and 3 Pb at 2.87 Å, where Pb had 6 Se at 3.07 Å (of which 3 Se are now 4.34 Å away), and lies 1.7 Å off the site.", "Where Rh has a partly filled d or f shell, its levels are less sure, since r²SCAN misplaces such a shell.", "These numbers aren't settled, and are only for information. With the Fermi level at the valence-band top, the formation energy came out at 2.55 eV at a charge of −1. Counted from the valence-band top, the runs put the level (+1/−1) at 0.64 eV and the level (−1/−3) at 0.70 eV.", "At a charge of +2, where it isn't stable, the last carriers may be the band's own, which only so small a cell holds near the defect.", "The chemical potentials rest on energies at 0 K in r²SCAN+rVV10, by our DFT code, of the elements, the host and any competing phases, each relaxed within its symmetry and searched for lower magnetic states in small cells. Those phases were picked from lists of known and predicted crystals by earlier calculations and learned potentials' estimates, so one may have been missed. Unmeasured cells that seem to be only the host with a little of the guest weren't counted."], "on HSE06": ["Our DFT code then relaxed the perfect cell and ten of the defect's structures in HSE06, on the same lattice but without dispersion forces. The perfect cell's atoms hardly moved. The valence-band top is the perfect cell's highest level, moved by HSE06's step from its k-point to the true top, and the gap of 0.7 eV is HSE06's by our DFT code.", "A carrier that is widely spread in r²SCAN isn't shown to be localised in the hybrid. Such an electron's level is less sure, and for interstitial 3d metals in Si has come out too shallow. The levels beside a charge of −1 aren't settled.", "At each structure's end our DFT code searched for a lower electronic state, with the net spin free. The atoms were held in that search, so it can miss a state that is lower only once they have moved. At a charge of 0 the state that counts is that search's, with one unpaired electron, and lies 0.38 eV below the state with three unpaired electrons from which the search began, which is part of its gain on relaxing.", "At a charge of 0 the defect was also relaxed from the structure and spin that it has in DD-RSH-CAM, which gave no clearly lower state that it holds tightly. At a charge of −1 the defect was also relaxed from the structure and spin that it has in DD-RSH-CAM, which gave the state that counts, whose gain on relaxing is from there.", "With r²SCAN+rVV10, VASP also relaxed the states that are stable or nearly so in a larger supercell, of 128 atoms whose images lie 17.4 Å apart, and corrected them likewise. That changed their energies by +0.08 eV at +2, +0.02 eV at +1, +0.15 eV at 0, −0.03 eV at −1, +0.18 eV at −2 and +0.23 eV at −3. In that cell they and the perfect crystal were last relaxed with four k-points in place of one, which by itself changed their energies by up to 0.03 eV, except that a state with a trapped or a widely spread carrier kept one, and takes that change from a state without it. HSE06 wasn't run in that cell, and its energies at those charges are given the same changes. A still larger cell might move a level by up to as much again, either way. Any other charge takes the change of the nearest one that was repeated. An exception is a charge of −1, where HSE06's energy is changed by +0.12 eV instead. There the larger cell seems to have fallen into a lower form that HSE06's cell already has, and whose gain would otherwise count twice. Relaxed in r²SCAN+rVV10 from HSE06's structure, and corrected likewise, the first cell too ends below its earlier energy, by at least the part that is left out.", "As the Fermi level rises through the gap, the defect's charge seems to go from +1 to −1. (+1/−1) isn't settled, and came out 0.57 eV above the valence-band top and 0.15 eV below the conduction-band bottom. It takes more than one electron at once, but there the charge 0 lies 0.04 eV higher, so near that a negative U isn't shown.", "Counting from the valence-band top, the study from r²SCAN+rVV10's energies, in the same gap, has (+1/−1) at 0.64 eV; (−1/−3) at 0.70 eV. Not all of that study's levels are settled.", "At a charge of +1, it has 6 Se at 2.51 to 2.60 Å, where Pb had 6 Se at 3.07 Å. At a charge of −1, with two unpaired electrons and 75% of the atoms' spin on one Rh, it has 6 Se at 2.73 to 3.16 Å, where Pb had 6 Se at 3.07 Å.", "At a charge of −3 it can rearrange, but the best such structure that was found misses being stable by 0.21 eV where it comes nearest: it has 3 Se at 2.54 Å and 3 Pb at 2.82 Å, where Pb had 6 Se at 3.07 Å (of which 3 Se are now 4.40 Å away), and lies 1.7 Å off the site.", "In HSE06 some of the charge is in a band at a charge of +2, so that state is left out.", "The defect's own relaxation in HSE06 gained 0.03 eV at +1, 0.50 eV at 0, 0.07 eV at −1, 0.03 eV at −2 and 0.03 eV at −3.", "The following capture's numbers are only for information, and aren't settled, since one of its two states isn't counted as stable. At a charge of −1 the defect can capture a hole from the valence-band top, which frees 0.54 eV. The atoms then move, by 5.1 amu^½ Å in mass-weighted distance, and give 0.45 eV to phonons, so the emission peaks at 0.09 eV. Of that relaxation, 0.09 eV is the correction for the cell's size, mostly for the ions' polarisation beyond it. The motion and its forces are only those within the cell. By the forces that set off that motion, the phonons' mean energy is 13 meV, and so the Huang–Rhys factor is 35. That makes the band 0.18 eV wide at half its height in the cold, and 0.36 eV at 300 K. The two states' parabolas cross 0.00 eV up, which is the classical barrier to capture without light. Any error in HSE06's gap passes into these energies. This capture is at the level (0/−1), 0.54 eV above the valence-band top and 0.18 eV below the conduction-band bottom. That isn't among the levels above, since the state at a charge of 0 misses being stable by 0.04 eV where it comes nearest. In that state, with one unpaired electron and 70% of the atoms' spin on one Rh, it has 6 Se at 2.52 to 2.98 Å, where Pb had 6 Se at 3.07 Å.", "Where Rh has a partly filled d or f shell, its levels are less sure, since its starting structures and spins come from semilocal functionals, and a hybrid too can misplace such a shell."], "on DD-RSH-CAM": ["Our DFT code then relaxed the perfect cell and ten of the defect's structures in DD-RSH-CAM, on the same lattice but without dispersion forces. The perfect cell's atoms hardly moved. The valence-band top is the perfect cell's highest level, moved by DD-RSH-CAM's step from its k-point to the true top, and the gap of 0.5 eV is DD-RSH-CAM's by our DFT code. DD-RSH-CAM's share of exact exchange falls from 100% at short range to 6% at long range, which is the inverse of the crystal's electronic permittivity, and is half way between at 0.4 Å.", "A carrier that is widely spread in r²SCAN isn't shown to be localised in the hybrid. Such an electron's level is less sure, and for interstitial 3d metals in Si has come out too shallow. The levels beside a charge of −1 aren't settled.", "At each structure's end our DFT code searched for a lower electronic state, with the net spin free. The atoms were held in that search, so it can miss a state that is lower only once they have moved. For the states that count it found none more than 0.03 eV lower.", "At a charge of 0 the defect was also relaxed from the structure and spin that it has in HSE06, which gave the state that counts, whose gain on relaxing is from there. At a charge of −1 the defect was also relaxed from the structure and spin that it has in HSE06, which gave no clearly lower state that it holds tightly.", "With r²SCAN+rVV10, VASP also relaxed the states that are stable or nearly so in a larger supercell, of 128 atoms whose images lie 17.4 Å apart, and corrected them likewise. That changed their energies by +0.08 eV at +2, +0.02 eV at +1, +0.15 eV at 0, −0.03 eV at −1, +0.18 eV at −2 and +0.23 eV at −3. In that cell they and the perfect crystal were last relaxed with four k-points in place of one, which by itself changed their energies by up to 0.03 eV, except that a state with a trapped or a widely spread carrier kept one, and takes that change from a state without it. DD-RSH-CAM wasn't run in that cell, and its energies at those charges are given the same changes. A still larger cell might move a level by up to as much again, either way. Any other charge takes the change of the nearest one that was repeated. An exception is a charge of −1, where DD-RSH-CAM's energy is changed by +0.10 eV instead. There the larger cell seems to have fallen into a lower form that DD-RSH-CAM's cell already has, and whose gain would otherwise count twice. Relaxed in r²SCAN+rVV10 from DD-RSH-CAM's structure, and corrected likewise, the first cell too ends below its earlier energy, by at least the part that is left out.", "As the Fermi level rises through the gap, the defect's charge seems to go from +1 to −1. (+1/−1) isn't settled, and came out 0.26 eV above the valence-band top and 0.28 eV below the conduction-band bottom. It takes more than one electron at once, but there the charge 0 lies 0.09 eV higher, so near that a negative U isn't shown.", "Counting from the valence-band top, the study from r²SCAN+rVV10's energies, in HSE06's gap of 0.7 eV, has (+1/−1) at 0.64 eV; (−1/−3) at 0.70 eV. That puts (+1/−1) 0.08 eV and (−1/−3) 0.02 eV below HSE06's conduction-band bottom. Not all of that study's levels are settled.", "At a charge of +1, it has 6 Se at 2.51 to 2.60 Å, where Pb had 6 Se at 3.07 Å. At a charge of −1, with two unpaired electrons and 82% of the atoms' spin on one Rh, it has 6 Se at 2.82 to 3.03 Å, where Pb had 6 Se at 3.07 Å.", "In DD-RSH-CAM some of the charge is in a band at a charge of +2, so that state is left out.", "The defect's own relaxation in DD-RSH-CAM gained 0.03 eV at +1, 0.02 eV at 0, 0.25 eV at −1, 0.04 eV at −2 and 0.02 eV at −3.", "The following capture's numbers are only for information, and aren't settled, since one of its two states isn't counted as stable. At a charge of 0 the defect can capture a hole from the valence-band top, which frees 0.34 eV. The atoms then move, by 8.0 amu^½ Å in mass-weighted distance, and give 0.53 eV to phonons, which is more than that, so it gives off no light. Of that relaxation, 0.08 eV is the correction for the cell's size, mostly for the ions' polarisation beyond it. The motion and its forces are only those within the cell. By the forces that set off that motion, the phonons' mean energy is 12 meV, and so the Huang–Rhys factor is 42. The two states' parabolas cross 0.02 eV up, which is the classical barrier to capture without light. Any error in DD-RSH-CAM's gap passes into these energies. This capture is at the level (+1/0), 0.34 eV above the valence-band top and 0.19 eV below the conduction-band bottom. That isn't among the levels above, since the state at a charge of 0 misses being stable by 0.09 eV where it comes nearest. In that state, with one unpaired electron and 76% of the atoms' spin on one Rh, it has 6 Se at 2.52 to 2.99 Å, where Pb had 6 Se at 3.07 Å.", "Where Rh has a partly filled d or f shell, its levels are less sure, since its starting structures and spins come from semilocal functionals, and a hybrid too can misplace such a shell."]}, "run_times": ["HSE06 single point, with a search for lower states, in our DFT code, 2 runs (54 atoms): 352 to 838 s each on 8 vCPUs (AMD EPYC, Intel Xeon).", "HSE06 relaxation, with a search for lower states, in our DFT code, 12 runs (54 atoms): 225 to 5,305 s each on 8 vCPUs (AMD EPYC, Intel Xeon).", "HSE06 band edges of the host in our DFT code (2 atoms): 8 s on 16 vCPUs (AMD EPYC).", "DD-RSH-CAM single point, with a search for lower states, in our DFT code, 2 runs (54 atoms): 281 to 662 s each on 8 vCPUs (Intel Xeon).", "DD-RSH-CAM relaxation, with a search for lower states, in our DFT code, 11 runs (54 atoms): 717 to 12,063 s each on 8 vCPUs (Intel Xeon).", "DD-RSH-CAM band edges of the host in our DFT code (2 atoms): 8 s on 16 vCPUs (AMD EPYC).", "HSE06 single point of a reference in our DFT code, 2 runs (1 atoms): 16 to 21 s each on 8 vCPUs (AMD EPYC).", "r²SCAN+rVV10 single point, with a search for lower states, in our DFT code, 4 runs (54 atoms): 60 to 101 s each on 8 vCPUs (AMD EPYC).", "r²SCAN+rVV10 single point of a reference in our DFT code, 2 runs (1 atoms): 3 to 4 s each on 8 vCPUs (AMD EPYC)."]}